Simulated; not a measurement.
{"formula": "PbZrO3", "space_group": "Pbam", "property": "core-level shift in X-ray photoemission", "of": {"line": "Zr 3d", "reference": "zirconium, in space group 194"}, "method": {"name": "r²SCAN without spin–orbit coupling, with a core electron taken out of one atom in a supercell of 80 atoms, and the valence electrons relaxed (ΔSCF). Our own script subtracts the reference crystal's result", "program": "VASP 6.6.1, with our DFT code and pydefect 0.10.1 for a charged supercell's images", "known_error": "In our tests on 16 lines of oxides with a gap, 11 shifts were 0.4 to 1.5 eV above the measured ones, by 1.1 on average, and the others, which were Ti's and those of the narrow-gap Bi₂O₂Se, were up to 0.8 below them."}, "notes": ["The hole leaves the supercell charged. The screening part includes a correction of +0.34 eV for its periodic images, with the electrons' permittivity of 5.5 to 5.8 that our DFT code gives in r²SCAN.", "Counted from the valence band's top, as the known error's measurements of such crystals are too, a shift tells as much of that top as of the atom's charge. Counted from the Fermi level, as most spectra are, the line would lie higher by up to that top's real distance from the conduction band. The top is r²SCAN's, whose error differs between kinds of state, so a small shift between two crystals with unlike tops may be the functional's.", "A positive shift is a higher binding energy than the reference's. The initial-state part is from the level's depth in the ground state, and the screening part is positive where the hole is screened less well than in the reference. Satellites, vibrations and surfaces are left out.", "The level's depth is from the crystal's own cell, and the screening part from two runs of the supercell with the same settings, with the hole and without. There the hole's atom is a species of its own, and the others may have softer PAW files.", "The reference was calculated at its measured structure.", "The remaining notes are on the crystal's structure and ground state.", "The gap in r²SCAN is typically 20 to 30% too narrow, by our tests.", "With spin–orbit coupling a gap in r²SCAN is usually too narrow, so it needn't be nearer the real one than the gap without."], "caution": "The crystal's structure or ground state is in some doubt; see the notes after the results.", "values": {"binding_energy_from_the_valence_band_top_eV": 179.65, "binding_energy_shift_eV": 0.85, "initial_state_part_eV": -1.12, "screening_part_eV": 1.97, "counted_from": "the valence band's top", "reference_counted_from": "the Fermi level"}, "structure": {"cell": {"a": 5.917, "b": 11.825, "c": 8.221}, "sites": [["Pb", "4g", 0.2027, 0.1302, 0], ["Pb", "4h", 0.1936, 0.1243, 0.5], ["Zr", "8i", 0.2397, 0.3762, 0.2504], ["O", "4e", 0, 0, 0.2964], ["O", "4f", 0, 0.5, 0.269], ["O", "4g", 0.1987, 0.9031, 0], ["O", "4h", 0.2233, 0.8444, 0.5], ["O", "8i", 0.0328, 0.2383, 0.2205]], "relaxed_in": "r²SCAN", "starting_structure": "a measured one from the Crystallography Open Database"}, "ground_state": {"method": "r²SCAN", "program": "our DFT code", "energy_above_hull_meV_per_atom": 34, "magnetic_order": "none"}, "notes_on_the_results": {"notes": ["The remaining notes are on the crystal's structure and ground state.", "The ground state's band edges weren't searched for again with spin–orbit coupling, so its gap with that may be too wide."]}, "run_times": {"this_property": ["Our DFT code, r²SCAN DFPT permittivity and Born charges with their ground state (40 atoms, 16 k-points, 16-point k-mesh for the density and further k-points of its own for the field's response): 35 s on 16 vCPUs (AMD EPYC).", "pydefect, image-charge correction: 2 s on 4 vCPUs (AMD EPYC).", "Its runs, timed or not, include those on its reference."]}}